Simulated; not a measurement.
{"formula": "Mg3HgSe4", "space_group": "P-43m", "property": "Seebeck coefficient against doping and temperature", "of": {"carriers": "holes"}, "method": {"name": "Boltzmann equation at a constant relaxation time, on r²SCAN's bands with spin–orbit coupling and without rVV10", "program": "The DFT code and BoltzTraP2 26.3.1", "known_error": "In our only tests with gaps over 1 eV in r²SCAN, on three oxides and TiCoSb, whose gaps reach 2.2 eV, it fell short of all 14 measured coefficients, typically by a third."}, "notes": ["BoltzTraP2 interpolated the bands from 70 k-points that symmetry leaves distinct, and misses further points near the edges by about 1 meV.", "Each mass is that of one parabolic band with as many holes and the same conductivity or Seebeck coefficient.", "While one sign of carrier conducts, the coefficient depends on how the relaxation time changes with energy, and not on its length. The second set of values has scattering in proportion to the density of states, which in doped crystals missed measurements by more, nearly always falling short, and sometimes had the wrong sign.", "Doping only moves the Fermi level in the static crystal's bands, which is crude at 10²¹ per cm³. Phonon drag and polarons are left out, and whether the crystal can be so doped or so heated isn't calculated.", "The remaining notes are on the crystal's structure and ground state.", "The gap in r²SCAN+rVV10 is typically 20 to 30% too narrow, by our tests.", "With spin–orbit coupling a gap in r²SCAN+rVV10 is usually too narrow, so it needn't be nearer the real one than the gap without."], "structure": {"cell": {"a": 5.979}, "sites": [["Mg", "3c", 0, 0.5, 0.5], ["Hg", "1a", 0, 0, 0], ["Se", "4e", 0.2575, 0.2575, 0.2575]], "relaxed_in": "r²SCAN+rVV10", "starting_structure": "a calculated one, made by putting other elements into a structure from the Materials Project or the Crystallography Open Database and relaxing it with the learned potential PET-OMat"}, "values": {"net_doping_per_cm3": [1e+18, 1e+19, 1e+20, 1e+21], "seebeck_coefficient_microvolt_per_K": {"300 K": [584, 388, 201, 75], "600 K": [694, 496, 302, 140], "900 K": [757, 559, 363, 182]}, "seebeck_coefficient_with_scattering_by_density_of_states_microvolt_per_K": {"300 K": [522, 325, 145, 27], "600 K": [618, 420, 227, 67], "900 K": [677, 479, 283, 108]}, "conductivity_over_relaxation_time_1e18_per_ohm_m_s": {"300 K": [0.023, 0.23, 2.2, 20], "600 K": [0.021, 0.21, 2.0, 18], "900 K": [0.018, 0.18, 1.8, 16]}, "fermi_level_below_the_valence_band_top_eV": {"300 K": [-0.11, -0.05, 0.02, 0.15], "600 K": [-0.28, -0.16, -0.04, 0.13], "900 K": [-0.48, -0.3, -0.12, 0.09]}, "conductivity_mass_in_electron_masses": {"300 K": [1.2, 1.2, 1.3, 1.4], "600 K": [1.4, 1.4, 1.4, 1.5], "900 K": [1.6, 1.6, 1.6, 1.7]}, "seebeck_mass_in_electron_masses": {"300 K": [2.0, 2.0, 2.1, 2.6], "600 K": [2.4, 2.4, 2.4, 2.8], "900 K": [2.6, 2.6, 2.6, 2.7]}, "highest_power_factor_over_relaxation_time_1e10_W_per_m_K2_s": {"300 K": 11, "600 K": 36, "900 K": 54}, "doping_at_that_power_factor_per_cm3": {"300 K": 1e+21, "600 K": 1e+21, "900 K": 1e+21}, "seebeck_coefficient_at_that_power_factor_microvolt_per_K": {"300 K": 75, "600 K": 140, "900 K": 182}, "with_a_coefficient_of_at_least_100_microvolt_per_K": {"highest_power_factor_over_relaxation_time_1e10_W_per_m_K2_s": {"300 K": 11}, "doping_at_that_power_factor_per_cm3": {"300 K": 5e+20}, "seebeck_coefficient_at_that_power_factor_microvolt_per_K": {"300 K": 103}}, "gap_of_these_bands_eV": 1.76}, "ground_state": {"method": "r²SCAN+rVV10", "program": "dft", "energy_above_hull_meV_per_atom": 31, "magnetic_order": "none"}, "notes_on_the_results": {"notes": ["The bands have a gap of 1.76 eV, against a gap of 1.87 eV without spin–orbit coupling.", "Within 0.3 eV of their top, the valence bands have maxima at Γ (one valley, shared by 2 bands) and at R (one valley, shared by 2 bands, 0.22 eV lower). Valleys with a barrier of under 15 meV between them count as one.", "The highest power factor is sought among the dopings of 10¹⁷ to 10²¹ per cm³ that give the coefficient the carriers' own sign, and leave the Fermi level within 0.5 eV of the gap. At 300, 600 and 900 K it is still rising at one of those limits. At 300 K its coefficient is under 100 μV/K in size, so the carriers' own conduction of heat would leave a poor thermoelectric."]}, "run_times": {"this_property": ["r²SCAN single point, 2 runs (8 atoms): 7 s (54 k-points) and 8 s (256 k-points) on 4 vCPUs.", "r²SCAN single point with band energies, 2 runs (8 atoms, 54 k-points): 6 s (bands at 2 k-points) and 9 s (bands at 19 k-points) on 4 vCPUs.", "r²SCAN+SOC single point with band energies, 3 runs (8 atoms, 54 k-points): from 7 s (bands at 20 k-points) to 20 s (bands at 63 k-points) on 16 vCPUs (AMD EPYC), summing to 38 s.", "BoltzTraP2, band interpolation and Boltzmann transport (8 atoms, 18 bands, 70 irreducible k-points): 6 s on 4 vCPUs (AMD EPYC).", "BoltzTraP2, band interpolation and search for valleys (8 atoms, 18 bands, 70 irreducible k-points): 2 s on 4 vCPUs (AMD EPYC).", "Together these used 13 vCPU-minutes."]}}